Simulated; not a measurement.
{"formula": "Zr3Cu4Ge2", "space_group": "P-62m", "property": "surface energy and work function", "of": {"face": "(1 0 -1 0)", "termination": "Zr, with Ge at 0.42 Å beneath it as cut"}, "method": {"name": "r²SCAN on a slab", "program": "dft", "known_error": "In our r²SCAN tests, work functions were 0.2 eV too low on average and up to 0.7 (37 faces of 16 crystals), and five elements' mean surface energies within 21% of measurement; compounds' are untested."}, "notes": ["The surface stress is rough: in our test on one face of a metal, it went from 0.8 to 1.9 N/m with the mesh and the thickness.", "The cut breaks 15.6 Zr–Cu (3.02 Å), 15.6 Zr–Ge (2.79 Å), 15.6 Zr–Zr (3.36 Å) and 7.8 Cu–Ge (2.49 Å) bonds per nm², for the two new faces together.", "The slab is bare and stoichiometric. A learned potential (PET-OMat) chose its cut and starting positions, from which r²SCAN relaxed it. A reconstruction may have been missed, and no other thickness was tried."], "values": {"surface_energy_J_per_m2": 1.98, "work_function_eV": 3.4, "tensile_surface_stress_averaged_over_directions_N_per_m": 2.0, "outer_atoms_move_out_from_slab_middle_A": {"Zr": -0.18}}, "structure": {"cell": {"a": 6.404, "c": 4.007}, "sites": [["Zr", "3f", 0.4081, 0, 0], ["Cu", "1a", 0, 0, 0], ["Cu", "3g", 0.7615, 0, 0.5], ["Ge", "2d", "1/3", "2/3", 0.5]], "relaxed_in": "r²SCAN", "starting_structure": "a calculated one from the Materials Project", "slab": {"atoms": 27, "thickness_A": 16.6, "surface_cell": {"a": 4.01, "b": 6.4, "gamma": 90.0}}}, "ground_state": {"method": "r²SCAN", "program": "dft", "energy_above_hull_meV_per_atom": 0, "magnetic_order": "none"}, "run_times": {"this_property": ["The learned potential PET-OMat, first guess at the structure, which DFT may not use (9 atoms): 8 s on 4 vCPUs (Intel Xeon).", "The learned potential PET-OMat, screening and relaxations of candidate slabs, 4 runs (at most 112 atoms): from 29 s (1 face) to 3.6 min (11 faces) on 16 vCPUs (AMD EPYC), summing to 6.6 min.", "r²SCAN relaxation in a fixed cell (36 atoms, 36 k-points, cell with vacuum, 5 steps): 66 s on 16 vCPUs (AMD EPYC).", "r²SCAN relaxation in a fixed cell (27 atoms, 54 k-points, cell with vacuum, 5 steps): 5.3 min on 4 vCPUs (Intel Xeon Platinum 8488C).", "r²SCAN single point (36 atoms, 70 k-points, cell with vacuum): 4 s on one H100 GPU.", "r²SCAN single point, 3 runs: from 77 s (9 atoms, 1,470 k-points) to 4.0 min (27 atoms, 126 k-points, cell with vacuum) on 4 vCPUs (Intel Xeon), summing to 8.8 min.", "r²SCAN relaxation in a fixed cell (27 atoms, 36 k-points, cell with vacuum, 5 steps): 24 s on 16 vCPUs (AMD EPYC).", "r²SCAN single point (27 atoms, 81 k-points, cell with vacuum): 25 s on 16 vCPUs (AMD EPYC).", "r²SCAN single point (9 atoms, 1,377 k-points): 32 s on 4 vCPUs (AMD EPYC).", "Together these used 3.3 vCPU-hours and 4 s of an H100.", "These runs were for 3 cuts of its faces together."]}}